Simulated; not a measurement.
{"step": "Zr(MeCp)2(CH3)* → Zr(MeCp)2* + CH3*", "abbreviations": {"MeCp": "methylcyclopentadienyl, C6H7"}, "face": "D0₂₃-ZrAl₃(110)", "about": "Part of a network of reactions for the thermal atomic layer deposition of ZrAl3 on itself. The slab was cut from the crystal at rev-vdW-DF2's lattice (a = 4.007, c = 17.296 Å), and is 8.6 Å thick, with its lowest 57% of atoms held and Al outermost. In rev-vdW-DF2 it had the lowest surface energy of 26 endings of 5 low-index faces that aren't polar, each in its smallest cell, at chemical potentials midway between those of the film's equilibria with its two neighbouring solids. In rev-vdW-DF2's tests of this slab with Cl, CO and an adatom, a finer k-mesh than the energies' moved an energy of adsorption by up to 0.03 eV (1.9%), a wider cell (where the site was the same) by 0.01 eV (0.7%), and more held layers by 0.05 eV (3.6%), where the percentages are of those energies' mean size. The film is taken to be this form of the crystal, though it may grow in another, or be amorphous.", "method": "Plane-wave PAW DFT in our DFT code. rev-vdW-DF2 made the structures and vibrations, from starts that learned potentials proposed, and r²SCAN+rVV10, optB88-vdW and RPBE are single points on those structures. optB88-vdW is close kin to rev-vdW-DF2, so their agreement shows little, and RPBE has no dispersion, so it binds large fragments too weakly. A star marks what is adsorbed. Each fragment is alone in its cell on a clean face, where a film that grows is crowded and rough. Energies are electronic, with no zero-point energy unless they say so. The slab is Al110Zr30, with its lowest 80 atoms held, in a cell of 2.45 nm² by 27.5 Å, with a dipole correction. Its k-mesh is 2×2 shifted for structures and 2×2 shifted for energies, which are extrapolated from a Gaussian smearing of 0.2 eV. Each energy had a search for lower electronic states. rev-vdW-DF2's also tested for a magnet, and the other methods have spin only where it found one. Wavenumbers are with the slab held still, so by the reduced mass the stretch of a bond to one of its atoms is too low, by up to about half where that atom is much the lighter. Reactants and products are each at their lowest found, and apart, from runs that aren't among those timed here. Atoms count as bonded within 1.22 times the sum of their covalent radii plus 0.1 Å, and hollows of different stacking aren't told apart.", "search": "The learned potential PET-MAD began 18 scans and 40 guesses with the bonds half made, and refined the lowest, which it also tried at 24 other places. Another learned potential climbed from 32 copies of the lowest tops. A second search began from a low pose of Zr(MeCp)2(CH3)* that DFT had relaxed. DFT tried 7 of the lowest paths, and a lower one may exist. Moves between sites and conformers are taken to be faster than the step. One calculator jumped between all these structures, which is the likely cause of any warning on its trajectory's energy.", "known_errors": ["Against 15 barriers of small molecules on Ru, Rh, Ir and NiAl, derived from measurements (three are those of functionals that match molecular beams, one of them RPBE), the mean absolute error was 0.41 eV (46% of the mean size) in rev-vdW-DF2, 0.50 (55%) in r²SCAN+rVV10, 0.35 (39%) in optB88-vdW and 0.16 (18%) in RPBE. On average rev-vdW-DF2 put the 7 from the gas 0.56 eV (77%) too low, the 5 splittings on the surface 0.29 eV (31%) too low and the 3 recombinations 0.28 eV (22%) too high. In rev-vdW-DF2, 29 differences between them of over 0.2 eV (0.87 on average) were 58% off, and 86% had the right sign. So rev-vdW-DF2 missed our pass mark (0.2 eV and 25%, with differences under 50% off and 85% right in sign). RPBE met it. Trends between faces are barely tested. No measured case had a halogen, a precursor or a large ligand, or was on Mo or a silicide.", "In all 26 whole reactions that were checked against tabulated enthalpies (of metal halides, carbonyls and RuO₄), all four methods put the way from the gaseous precursor to the film too far uphill, by a mean 1.6 to 1.9 eV a molecule (47% to 57% of the mean size). Their spread doesn't show this error, and how it's shared among the steps is unknown.", "A random 162 steps were searched again on PET-MAD alone, about three times as hard and from another seed. In rev-vdW-DF2 its top was over 0.1 eV lower (about 14% of a typical barrier) in 24, and that much higher in 11. Only 10 of the lower ones were converged saddles that lead to the products, and those were at most 0.5 eV lower.", "As a test of the program alone, VASP made r²SCAN+rVV10 single points on the same structures for 1099 steps of smaller fragments without spin. Its barriers differed from our DFT code's by a mean 0.004 eV (0.6% of their mean size), and by at most 0.03."], "outcome": "The top is a saddle that was converged on DFT's forces, with a negative curvature along its mode. DFT relaxations from its two sides gave the structures before and after it. Those could stop at 0.05 eV/Å, so either may be a shelf and no true minimum.", "top_above_the_reactants_eV": {"r²SCAN+rVV10": 0.72, "optB88-vdW": 0.62, "RPBE": 0.6}, "reaction_energy_eV": {"rev-vdW-DF2": -0.04, "r²SCAN+rVV10": -0.06, "optB88-vdW": 0.02, "RPBE": 0.02, "range": "0.08 eV, of values near zero (0.08 eV without RPBE)", "signs": "too near zero to tell"}, "rates": {"about": "By transition-state theory, at kT/h over the highest in free energy of the top and the two sides, with no tunnelling, diffusion or count of equivalent paths. Where two fragments meet, a constant is per site, and is to be multiplied by both coverages. The adsorbate's atoms vibrate harmonically on a rigid slab, with imaginary modes and those under 50 cm⁻¹ raised to that, which understates the entropy of what is loosely bound.", "°C": [200, 300, 400], "forward": {"rev-vdW-DF2_zero_point_change_to_the_top_eV": -0.03, "rev-vdW-DF2_prefactor_over_the_top_at_300_°C_per_s": "5.0e+12", "log10_rate_constant_per_s": {"rev-vdW-DF2": [5.8, 7.1, 7.9], "r²SCAN+rVV10": [5.4, 6.7, 7.6], "optB88-vdW": [6.3, 7.5, 8.3], "RPBE": [6.6, 7.7, 8.5], "range": [1.2, 1.0, 0.9], "range_without_RPBE": [0.9, 0.8, 0.7]}}, "backward": {"rev-vdW-DF2_zero_point_change_to_the_top_eV": 0.06, "rev-vdW-DF2_prefactor_over_the_top_at_300_°C_per_s": "2.4e+11", "log10_rate_constant_per_s": {"rev-vdW-DF2": [3.2, 4.5, 5.5], "r²SCAN+rVV10": [2.6, 4.0, 5.1], "optB88-vdW": [4.4, 5.5, 6.4], "RPBE": [4.6, 5.7, 6.5], "range": [2.0, 1.7, 1.4], "range_without_RPBE": [1.8, 1.5, 1.3]}}}, "in_rev-vdW-DF2": {"apart": {"Zr(MeCp)2(CH3)*": "Zr to 2 Al; C to 1 Al", "Zr(MeCp)2*": "Zr to 5 Al; C to 1 Al", "CH3*": "C to 1 Al"}, "along_the_path": {"before": {"eV_against_the_top_on_the_structures_mesh": -0.66, "parting_Zr1–C2_Å": 2.43, "bonded": "Zr to 2 Al; C to 1 Al"}, "top": {"eV_against_the_top_on_the_structures_mesh": 0.0, "parting_Zr1–C2_Å": 3.08, "bonded": "Zr to 1 Al; C to 1 Al"}, "after": {"eV_against_the_top_on_the_structures_mesh": -0.35, "parting_Zr1–C2_Å": 4.36, "bonded": "Zr to 2 Al; C to 1 Al"}}, "at_the_top": {"bonds_to_the_slab_Å": {"Zr1–Al(s)": [2.88], "C2–Al(s)": [2.03]}, "own_bonds_Å": {"Zr1–H5": 2.2, "Zr1–C10": 2.56, "C6–C10": 1.5, "Zr1–C11": 2.49, "C10–C11": 1.42, "Zr1–C13": 2.46, "C11–C13": 1.43, "Zr1–C15": 2.47, "C13–C15": 1.42, "Zr1–C17": 2.5, "C10–C17": 1.42, "C15–C17": 1.43, "Zr1–C23": 2.52, "C19–C23": 1.5, "Zr1–C24": 2.51, "C23–C24": 1.42, "Zr1–C26": 2.47, "C24–C26": 1.42, "Zr1–C28": 2.47, "C26–C28": 1.43, "Zr1–C30": 2.49, "C23–C30": 1.43, "C28–C30": 1.42}, "bader_charge_e": -0.25, "bader_charges_e": {"Zr1": 1.6, "C2": -0.65, "C6": 0.03, "C10": -0.11, "C11": -0.17, "C13": -0.15, "C15": -0.18, "C17": -0.18, "C19": 0.04, "C23": -0.13, "C24": -0.17, "C26": -0.18, "C28": -0.17, "C30": -0.14}, "work_function_eV": {"clean": 4.21, "with_it": 3.59}, "largest_move_of_a_slab_atom_Å": 0.31, "wavenumbers_cm-1": "36i 37 40 47 58 75 77 89 124 139 145 165 183 192 215 277 280 298 316 324 333 346 352 372 436 578 587 591 595 600 608 624 627 749 762 775 784 807 832 835 846 860 865 921 924 963 964 1012 1013 1015 1024 1029 1034 1050 1056 1182 1213 1219 1221 1232 1328 1343 1346 1361 1364 1369 1377 1383 1396 1405 1431 1432 1445 1446 1474 1475 2637 2928 2930 2934 2979 2984 3003 3012 3016 3090 3099 3108 3121 3124 3130 3140 3149", "structure_Å": "Zr1 0.00 0.00 2.89; C2 -2.50 1.71 2.33; H3 -2.12 2.71 2.56; H4 -3.52 1.63 2.74; H5 -1.95 1.00 3.02; C6 -3.34 -1.36 3.37; H7 -3.72 -0.60 4.06; H8 -3.90 -2.30 3.56; H9 -3.58 -1.05 2.34; C10 -1.88 -1.61 3.56; C11 -1.10 -1.30 4.71; H12 -1.47 -0.79 5.60; C13 0.21 -1.82 4.53; H14 1.02 -1.79 5.25; C15 0.27 -2.43 3.24; H16 1.12 -2.95 2.81; C17 -1.02 -2.27 2.64; H18 -1.30 -2.63 1.66; C19 3.39 -0.19 4.07; H20 3.15 -0.98 4.80; H21 4.24 0.37 4.47; H22 3.71 -0.67 3.13; C23 2.22 0.72 3.83; C24 2.00 1.49 2.66; H25 2.61 1.44 1.75; C26 0.87 2.32 2.85; H27 0.45 3.00 2.11; C28 0.38 2.08 4.17; H29 -0.48 2.57 4.63; C30 1.21 1.10 4.77; H31 1.11 0.71 5.78; Al(s) -0.15 -0.01 0.02; Al(s) -2.62 1.51 0.31"}}, "notes": ["Whatever has over nine atoms other than H is in a wider cell than the rest. Each energy is taken against its own cell's clean slab."], "run_times": ["a search for a fragment's poses with the learned potential PET-MAD (171 atoms): 2,452 s on 16 vCPUs (Intel Xeon).", "a search for a step's saddles with the learned potential PET-MAD, 2 runs (171 atoms): 2,198 to 2,539 s each on 16 vCPUs (AMD EPYC, Intel Xeon).", "rev-vdW-DF2 search for a saddle and its ends in our DFT code, with the learned potential PET-MAD choosing the steps, 3 runs (171 atoms): 1,836 to 10,423 s each on 16 vCPUs (AMD EPYC, Intel Xeon).", "rev-vdW-DF2 relaxation of a slab in our DFT code (140 atoms): 65 s on 16 vCPUs (AMD EPYC).", "rev-vdW-DF2 single point on a slab in our DFT code, with a search for lower electronic states, 3 runs (140 to 171 atoms): 54 to 486 s each on 16 vCPUs (AMD EPYC, Intel Xeon).", "r²SCAN+rVV10 single point on a slab in our DFT code, with a search for lower electronic states, 2 runs (140 to 171 atoms): 200 to 318 s each on 16 vCPUs (AMD EPYC, Intel Xeon).", "optB88-vdW single point on a slab in our DFT code, with a search for lower electronic states, 2 runs (140 to 171 atoms): 87 to 177 s each on 16 vCPUs (Intel Xeon).", "RPBE single point on a slab in our DFT code, with a search for lower electronic states, 2 runs (140 to 171 atoms): 33 to 68 s each on 16 vCPUs (AMD EPYC).", "searches for saddles and their ends with a learned potential, and not DFT (171 atoms): 39 s on one shared H100.", "rev-vdW-DF2 force constants of an adsorbate by finite differences in our DFT code, 6 runs (171 atoms): 1,026 to 3,405 s each on 16 vCPUs (AMD EPYC, Intel Xeon)."]}